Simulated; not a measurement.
{"formula": "Rb2RuTe3O12", "space_group": "R-3m", "property": "electric field gradients and quadrupole couplings", "method": {"name": "r²SCAN", "program": "dft", "known_error": "In our tests on 74 crystals, none a known magnet or with a U, 83 quadrupole couplings lay typically 10% from the measured ones, but small ones can be far off, and in four salts with nearly degenerate d orbitals Fe's Mössbauer splittings were mostly 1.6 to 3 times too large."}, "notes": ["The gradients are for atoms at rest. Vzz is the tensor's principal value of largest size. A coupling is the size of eQVzz/h, for the isotope's tabulated quadrupole moment Q (Stone, IAEA, INDC(NDS)-0833, 2021). A site's number counts its element's sites in the structure's order.", "Spin–orbit coupling is left out, which can move the gradients at and beside Te. In our tests it moved some heavy elements' by next to nothing, and Bi's in Bi₂Se₃ by over half.", "The gradients are those of the magnetic state, whose order, uneven filling of the orbitals or slight distortion can give a site a gradient or an asymmetry that the structure's symmetry forbids. Where it makes a site's atoms differ, the largest is given. An NQR line leaves out the hyperfine field of that order, which would split it.", "The remaining notes are on the crystal's structure and ground state.", "The magnetic orders were compared without spin–orbit coupling, which is strong on Ru, and can change which is lowest.", "r²SCAN can choose the wrong magnetic order, or give one to a crystal that really has none."], "caution": "The crystal's structure or ground state is in some doubt; see the notes after the results.", "structure": {"cell": {"a": 7.234, "c": 17.207}, "sites": [["Rb", "6c", 0, 0, 0.373], ["Ru", "3a", 0, 0, 0], ["Te", "9d", 0.5, 0, 0.5], ["O", "18h", 0.1307, 0.8693, 0.1901], ["O", "18h", 0.1348, 0.8652, 0.9408]], "relaxed_in": "r²SCAN", "starting_structure": "a guess, made by putting other elements into another crystal's structure, and relaxing or resizing it with learned potentials"}, "values": {"sites": {"Rb": {"Vzz_1e21_V_per_m2": 0.58, "asymmetry": 0.0, "Vzz_axis": "along c", "isotope": "87Rb", "quadrupole_coupling_size_MHz": 1.86, "highest_NQR_line_MHz": 0.93}, "Ru": {"Vzz_1e21_V_per_m2": -15.3, "asymmetry": 0.0, "isotope": "101Ru", "quadrupole_coupling_size_MHz": 170, "highest_NQR_line_MHz": 51.1}, "Te": {"Vzz_1e21_V_per_m2": -17.1, "asymmetry": 0.17}, "O1": {"Vzz_1e21_V_per_m2": 14.3, "asymmetry": 0.51, "isotope": "17O", "quadrupole_coupling_size_MHz": 8.87, "highest_NQR_line_MHz": 2.54}, "O2": {"Vzz_1e21_V_per_m2": 13.4, "asymmetry": 0.41, "isotope": "17O", "quadrupole_coupling_size_MHz": 8.31, "highest_NQR_line_MHz": 2.42}}}, "ground_state": {"method": "r²SCAN", "program": "dft", "energy_above_hull_meV_per_atom": 0, "magnetic_order": "antiferromagnetic"}, "notes_on_the_results": {"notes": ["The remaining notes are on the crystal's structure and ground state.", "Without a U, the gap in r²SCAN of a compound with moments on an open d shell can be several times too narrow."]}, "run_times": {"this_property": ["r²SCAN single point with electric field gradients (36 atoms, 98 k-points, spin-polarised): 33 s on 16 vCPUs (Intel Xeon)."]}}